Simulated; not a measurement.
{"formula": "Ga2Te2Se", "space_group": "Cc", "property": "electric field gradients and quadrupole couplings", "method": {"name": "r²SCAN+rVV10", "program": "dft", "known_error": "In our tests on 74 crystals, 83 quadrupole couplings of various elements lay typically 10% from the measured ones, and within 25% four times in five, though small ones can be far off."}, "notes": ["The gradients are for atoms at rest. Vzz is the tensor's principal value of largest size. A coupling is the size of eQVzz/h, for the isotope's tabulated quadrupole moment Q (Stone, IAEA, INDC(NDS)-0833, 2021). A site's number counts its element's sites in the structure's order.", "Spin–orbit coupling is left out, which can move the gradients at and beside Te. In our tests it moved some heavy elements' by next to nothing, and Bi's in Bi₂Se₃ by over half.", "The remaining notes are on the crystal's structure and ground state.", "Without spin–orbit coupling, a narrow gap in r²SCAN+rVV10 of a compound of Sb, Te, Hg or Tl can be too wide as well as too narrow."], "structure": {"cell": {"a": 12.319, "b": 7.003, "c": 7.669, "beta": 119.77}, "sites": [["Ga", "4a", 0, 0.078, 0], ["Ga", "4a", 0.1539, 0.4163, 0.4777], ["Te", "4a", 0.2122, 0.0864, 0.6356], ["Te", "4a", 0.3609, 0.3778, 0.1048], ["Se", "4a", 0.0268, 0.4186, 0.1053]], "relaxed_in": "r²SCAN+rVV10", "starting_structure": "a calculated one from the Open Quantum Materials Database"}, "values": {"sites": {"Ga1": {"Vzz_1e21_V_per_m2": -4.09, "asymmetry": 0.5, "Vzz_axis": "towards a neighbouring Te", "isotope": "69Ga", "quadrupole_coupling_size_MHz": 16.9, "highest_NQR_line_MHz": 8.81}, "Ga2": {"Vzz_1e21_V_per_m2": -4.35, "asymmetry": 0.41, "Vzz_axis": "towards a neighbouring Te", "isotope": "69Ga", "quadrupole_coupling_size_MHz": 18.0, "highest_NQR_line_MHz": 9.25}, "Te1": {"Vzz_1e21_V_per_m2": -51.3, "asymmetry": 0.46}, "Te2": {"Vzz_1e21_V_per_m2": -25.4, "asymmetry": 0.36}, "Se": {"Vzz_1e21_V_per_m2": -21.1, "asymmetry": 0.13}}}, "ground_state": {"method": "r²SCAN+rVV10", "program": "dft", "energy_above_hull_meV_per_atom": 35, "magnetic_order": "none"}, "notes_on_the_results": {"notes": ["By Löwdin's projections, Ga1's p orbital along the axis of Vzz holds 0.66 electrons, and the two across it 0.60 each on average; Ga2's p orbital along the axis of Vzz holds 0.64 electrons, and the two across it 0.58 each on average. These counts move charge from anions to cations, so they compare only between sites with like neighbours, and to about 0.03 electron. In our tests an imbalance of under 0.2 electron followed the gradient poorly.", "The remaining notes are on the crystal's structure and ground state.", "Another structure of this formula, one from OQMD in space group Cc too but with its atoms arranged differently, lies 20 meV per atom below the crystal."]}, "run_times": {"this_property": ["r²SCAN+rVV10 single point with electric field gradients (10 atoms, 135 k-points): 13 s on 16 vCPUs (AMD EPYC).", "r²SCAN+rVV10 single point (10 atoms, 135 k-points): 16 s on 16 vCPUs (AMD EPYC).", "Together these used 7.7 vCPU-minutes."]}}